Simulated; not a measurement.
{"formula": "Y4Rh3Pd", "space_group": "P4/mmm", "property": "Bader charges", "method": {"name": "r²SCAN, with Bader's analysis of the density", "program": "our DFT code", "known_error": "In our tests on over 100 crystals, our DFT code's and VASP's mean charges of an element differed by 0.01 e in the median, and by about 0.3 e at most, in perchlorates, where our DFT code's match a calculation with all the electrons."}, "notes": ["Sites are numbered by element in the order of the structure's list, and are given only where an element's atoms differ by 0.05 e or more.", "A Bader charge is not an oxidation state: in a salt it's usually smaller, and in an alloy it also counts how the atoms share the space.", "Our own script averages the atoms' charges, and gives any maximum of the density on a bond between two like atoms of a non-metal or metalloid to those atoms.", "Electrons between the atoms, as in an electride, count as an atom's unless the density has a maximum there."], "values": {"mean_charges_e": {"Y": 1.62, "Rh": -1.67, "Pd": -1.46}, "charges_of_unlike_sites_e": {"Rh1": -1.63, "Rh2": -1.69, "Rh3": -1.7}, "mean_basin_volumes_Å3": {"Y": 14.8, "Rh": 26.0, "Pd": 25.1}}, "structure": {"cell": {"a": 4.846, "c": 6.913}, "sites": [["Y", "4i", 0, 0.5, 0.2467], ["Rh", "1a", 0, 0, 0], ["Rh", "1b", 0, 0, 0.5], ["Rh", "1c", 0.5, 0.5, 0], ["Pd", "1d", 0.5, 0.5, 0.5]], "relaxed_in": "r²SCAN", "starting_structure": "a calculated one from the Alexandria database"}, "ground_state": {"method": "r²SCAN", "program": "our DFT code", "energy_above_hull_meV_per_atom": 10, "magnetic_order": "none"}, "run_times": {"this_property": ["Our DFT code, r²SCAN single point with Bader charges (8 atoms, 576 k-points): 24 s on 4 vCPUs (AMD EPYC)."]}}